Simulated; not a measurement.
{"material": "amorphous La₀.₈Si₀.₂O₁.₆ on Si", "family": "amorphous insulators on silicon, germanium and other cubic channels", "design": {"channel": "Si", "host": "La", "guest": "Si", "share": 0.2, "nitrogen": 0}, "what": "one cell of amorphous La₀.₈Si₀.₂O₁.₆", "formula": "La28O56Si7", "method": "Quenched from the melt with the learned potential PET-MAD, which also gave the vibrations, and relaxed with its cell in r²SCAN (our DFT code). The gap with vibrations is from one snapshot, so its difference from the gap at rest is noisy. A gap is at Γ. It passes over one filled level for every 20 anions, and up to as many empty ones that are spread over fewer than ten atoms. The optical permittivity is from r²SCAN in VASP.", "check_against_measurements": {"summary": "This method failed its check, against internal photoemission from one group on 12 channels and photoemission from seven groups on silicon. Between channels, a change in the insulator's conduction edge over the channel's valence edge was 0.68 eV off (root mean square), where 0.5 was allowed and predicting no change gives 0.70. A change of insulator was 0.69 eV off for electrons, against 0.64, and 0.87 for holes, against 0.92. Without silica, both were about twice as far off as predicting no change. Against internal photoemission, the conduction edges of insulators other than silica lay 0.5 eV too low on silicon, on average, and 0.5 eV too high on germanium. Barriers for holes were 0.7 eV too high on average, and Al₂O₃'s and HfO₂'s on silicon 0.9 to 2.3 eV too high. Nine of the alloy channels weren't compared, SiGe among them. The channel's gap, which the barrier for electrons subtracts, is unchecked, as are the density, the permittivity and the bonds.", "properties": {}}, "caveats": ["By our own rule, a cell is partly crystallised if its cations' strongest Bragg peak is over half a perfect crystal's. Glassy ones have 0.15 to 0.4 of it, and some lie between.", "The hybrid's gaps of these glasses can miss those of real films by about 2 eV either way. Silica's is 9.9 eV against a measured 8.9 (Afanas'ev and Stesmans, 2000)."], "quench_ps": 13.8, "partly_crystallised": false, "density_g_cm3": 5.676, "optical_permittivity_zz": 3.839, "gap_ev": {"r2scan": 4.309, "hse06": 5.346, "dielectric_dependent_pbe0": 6.18, "dielectric_dependent_pbe0_with_vibrations": 5.859}, "cations": {"La": {"anions_around": 6.893, "median_bond_angstrom": 2.486}, "Si": {"anions_around": 4.0, "median_bond_angstrom": 1.639}}, "largest_force_left_ev_angstrom": 0.045, "structure_from_learned_potential": {"lattice_angstrom": [[11.41, 0.0, 0.0], [0.0, 11.41, 0.0], [0.0, 0.0, 11.41]], "sites_fractional": [["O", 0.5223, 0.1894, 0.1906], ["La", 0.9358, 0.2426, 0.0097], ["O", 0.575, 0.6606, 0.5802], ["O", 0.8281, 0.639, 0.4353], ["La", 0.4711, 0.4213, 0.2027], ["Si", 0.3988, 0.9426, 0.6596], ["O", 0.0418, 0.6009, 0.7987], ["O", 0.9227, 0.0529, 0.9643], ["La", 0.1616, 0.4867, 0.6768], ["O", 0.0763, 0.3212, 0.1735], ["La", 0.1728, 0.1522, 0.6688], ["La", 0.8752, 0.9665, 0.754], ["O", 0.5245, 0.7457, 0.9562], ["O", 0.1503, 0.1485, 0.4817], ["Si", 0.0452, 0.4559, 0.1429], ["La", 0.0168, 0.7026, 0.3874], ["O", 0.7725, 0.4057, 0.6441], ["La", 0.2244, 0.6883, 0.1645], ["O", 0.7982, 0.7815, 0.6618], ["O", 0.3137, 0.3246, 0.3355], ["O", 0.1426, 0.4987, 0.0397], ["O", 0.6283, 0.4188, 0.3336], ["La", 0.9354, 0.6744, 0.977], ["O", 0.1686, 0.4497, 0.4682], ["O", 0.219, 0.7621, 0.3582], ["La", 0.5177, 0.9985, 0.3262], ["La", 0.5516, 0.4529, 0.6017], ["O", 0.5605, 0.9257, 0.1316], ["O", 0.3874, 0.0764, 0.7146], ["Si", 0.5899, 0.1994, 0.0642], ["O", 0.3974, 0.5138, 0.4364], ["La", 0.383, 0.7153, 0.4917], ["La", 0.7576, 0.9535, 0.0656], ["O", 0.8697, 0.363, 0.3127], ["La", 0.1569, 0.9733, 0.3777], ["O", 0.8597, 0.3421, 0.8463], ["O", 0.5492, 0.1132, 0.9595], ["La", 0.415, 0.2494, 0.8602], ["O", 0.7805, 0.6199, 0.8476], ["O", 0.9956, 0.3256, 0.6468], ["O", 0.5582, 0.2919, 0.7376], ["O", 0.7302, 0.1927, 0.0924], ["Si", 0.8625, 0.309, 0.7051], ["La", 0.3736, 0.6319, 0.8866], ["O", 0.9175, 0.4675, 0.0804], ["O", 0.5478, 0.3259, 0.0115], ["O", 0.103, 0.059, 0.1962], ["O", 0.0562, 0.6766, 0.5772], ["O", 0.2789, 0.441, 0.8527], ["La", 0.2652, 0.1771, 0.1746], ["O", 0.0531, 0.7827, 0.1248], ["La", 0.4315, 0.9386, 0.9646], ["La", 0.623, 0.1176, 0.6379], ["O", 0.7776, 0.7557, 0.1084], ["O", 0.5385, 0.5404, 0.7961], ["O", 0.8984, 0.1375, 0.4008], ["O", 0.9968, 0.834, 0.8699], ["O", 0.3976, 0.5935, 0.1164], ["O", 0.2861, 0.9076, 0.5783], ["La", 0.6276, 0.7512, 0.7779], ["La", 0.1036, 0.9499, 0.0173], ["O", 0.5863, 0.1639, 0.457], ["O", 0.947, 0.902, 0.4043], ["La", 0.8786, 0.5976, 0.6636], ["La", 0.1429, 0.7909, 0.7264], ["La", 0.7173, 0.2314, 0.3211], ["La", 0.6983, 0.7911, 0.4783], ["O", 0.8196, 0.1736, 0.6953], ["La", 0.6835, 0.4533, 0.9111], ["O", 0.7772, 0.9872, 0.5376], ["O", 0.2898, 0.643, 0.6856], ["O", 0.2827, 0.0753, 0.9923], ["La", 0.7844, 0.5274, 0.2569], ["O", 0.6471, 0.5214, 0.1067], ["O", 0.1201, 0.2908, 0.916], ["Si", 0.305, 0.4039, 0.4538], ["O", 0.7473, 0.9896, 0.3103], ["O", 0.2654, 0.7953, 0.9835], ["O", 0.7076, 0.9245, 0.8645], ["O", 0.5263, 0.7845, 0.3516], ["O", 0.0581, 0.5491, 0.2471], ["La", 0.0362, 0.2978, 0.395], ["O", 0.3296, 0.0182, 0.2892], ["La", 0.575, 0.716, 0.147], ["O", 0.3119, 0.3381, 0.0473], ["O", 0.5188, 0.9299, 0.5805], ["Si", 0.848, 0.0058, 0.4136], ["O", 0.4102, 0.8496, 0.768], ["O", 0.3368, 0.3524, 0.5857], ["Si", 0.2079, 0.3894, 0.9657], ["O", 0.0791, 0.9948, 0.7061]]}, "structure_after_r2scan": {"lattice_angstrom": [[11.823, 0.0, -0.205], [0.0, 12.028, -0.344], [-0.205, -0.344, 10.262]], "sites_fractional": [["O", 0.5222, 0.1799, 0.1935], ["La", 0.9272, 0.2403, 0.0434], ["O", 0.5687, 0.6622, 0.6037], ["O", 0.8162, 0.6374, 0.4293], ["La", 0.4762, 0.4362, 0.1998], ["Si", 0.4057, 0.9663, 0.6476], ["O", 0.0353, 0.6086, 0.8199], ["O", 0.9353, 0.0595, 0.9766], ["La", 0.1443, 0.4991, 0.6572], ["O", 0.0789, 0.3458, 0.1967], ["La", 0.1856, 0.131, 0.7501], ["La", 0.8983, 0.9546, 0.7449], ["O", 0.4994, 0.7652, 0.9395], ["O", 0.1394, 0.1367, 0.5277], ["Si", 0.0436, 0.4643, 0.1435], ["La", 0.9916, 0.7384, 0.38], ["O", 0.7626, 0.4313, 0.6545], ["La", 0.2211, 0.6944, 0.168], ["O", 0.8124, 0.782, 0.6695], ["O", 0.3551, 0.3136, 0.3262], ["O", 0.148, 0.4943, 0.0455], ["O", 0.6296, 0.4087, 0.363], ["La", 0.9272, 0.6794, 0.9962], ["O", 0.1852, 0.3988, 0.4613], ["O", 0.2153, 0.766, 0.3782], ["La", 0.4848, 0.9966, 0.3286], ["La", 0.5634, 0.4627, 0.5827], ["O", 0.57, 0.9335, 0.1331], ["O", 0.3917, 0.0948, 0.7076], ["Si", 0.5838, 0.1953, 0.0563], ["O", 0.3841, 0.5166, 0.4228], ["La", 0.38, 0.7205, 0.5079], ["La", 0.7664, 0.9709, 0.0822], ["O", 0.8639, 0.3155, 0.2866], ["La", 0.1713, 0.9819, 0.3873], ["O", 0.8514, 0.2962, 0.8235], ["O", 0.5264, 0.1213, 0.9338], ["La", 0.435, 0.2933, 0.8146], ["O", 0.778, 0.6081, 0.852], ["O", 0.9728, 0.3761, 0.6204], ["O", 0.5981, 0.2905, 0.7282], ["O", 0.7205, 0.1775, 0.083], ["Si", 0.8517, 0.3253, 0.6687], ["La", 0.3849, 0.6141, 0.8834], ["O", 0.9187, 0.4562, 0.0668], ["O", 0.5647, 0.3257, 0.0189], ["O", 0.0981, 0.1135, 0.233], ["O", 0.0526, 0.6672, 0.5711], ["O", 0.2592, 0.4346, 0.8325], ["La", 0.264, 0.1916, 0.1612], ["O", 0.0534, 0.8118, 0.1712], ["La", 0.4085, 0.9507, 0.9696], ["La", 0.6462, 0.1043, 0.68], ["O", 0.7508, 0.7803, 0.0353], ["O", 0.5224, 0.4929, 0.8205], ["O", 0.8424, 0.0703, 0.3101], ["O", 0.9821, 0.8315, 0.8936], ["O", 0.4022, 0.6095, 0.1223], ["O", 0.3506, 0.9495, 0.4994], ["La", 0.6609, 0.7731, 0.816], ["La", 0.0969, 0.9566, 0.0367], ["O", 0.5825, 0.1184, 0.4715], ["O", 0.9813, 0.9355, 0.4554], ["La", 0.8781, 0.5985, 0.6568], ["La", 0.1465, 0.7804, 0.7595], ["La", 0.7022, 0.2172, 0.352], ["La", 0.6846, 0.7903, 0.4882], ["O", 0.8142, 0.2191, 0.5719], ["La", 0.7013, 0.4373, 0.9028], ["O", 0.777, 0.9796, 0.5356], ["O", 0.2844, 0.6416, 0.687], ["O", 0.2527, 0.0738, 0.9626], ["La", 0.7904, 0.4911, 0.2754], ["O", 0.6533, 0.5394, 0.1264], ["O", 0.1236, 0.2832, 0.9302], ["Si", 0.3226, 0.395, 0.4506], ["O", 0.8036, 0.8572, 0.3185], ["O", 0.2423, 0.7948, 0.9781], ["O", 0.7268, 0.9605, 0.8484], ["O", 0.5158, 0.7909, 0.356], ["O", 0.035, 0.5777, 0.2361], ["La", 0.029, 0.2578, 0.4054], ["O", 0.3124, 0.0001, 0.213], ["La", 0.5824, 0.7295, 0.1448], ["O", 0.3228, 0.3494, 0.0416], ["O", 0.5383, 0.9259, 0.6427], ["Si", 0.8529, 0.9683, 0.4048], ["O", 0.3393, 0.8814, 0.736], ["O", 0.3803, 0.3647, 0.5916], ["Si", 0.2083, 0.3876, 0.9628], ["O", 0.0971, 0.9741, 0.7529]]}, "run_times": ["r²SCAN and HSE06 on the channel's crystal in our DFT code (8 atoms): 26 s on 16 vCPUs (Intel Xeon).", "melt, quench and vibrations of the glass with PET-MAD, 6 runs (91 atoms): 763 to 1,144 s each on 4 vCPUs (Intel Xeon).", "r²SCAN relaxation of the glass in our DFT code, 6 runs (91 atoms): 180 to 575 s each on 16 vCPUs (AMD EPYC, Intel Xeon).", "levels of the glass in our DFT code, once with HSE06 and twice with dielectric-dependent PBE0, 6 runs (91 atoms): 192 to 446 s each on 16 vCPUs (AMD EPYC, Intel Xeon).", "melt and quench of the insulator on the channel with PET-MAD, 10 runs (208 atoms): 545 to 1,108 s each on 16 vCPUs (AMD EPYC, Intel Xeon).", "r²SCAN relaxation of the stack in our DFT code, 10 runs (208 atoms): 118 to 236 s each on 16 vCPUs (AMD EPYC, Intel Xeon)."]}